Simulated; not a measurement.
{"formula": "Li2PbGeSe4", "space_group": "Cm", "property": "electric field gradients and quadrupole couplings", "method": {"name": "r²SCAN", "program": "dft", "known_error": "In our tests on 74 crystals, 83 quadrupole couplings of various elements lay typically 10% from the measured ones, and within 25% four times in five, though small ones can be far off."}, "notes": ["The gradients are for atoms at rest. Vzz is the tensor's principal value of largest size. A coupling is the size of eQVzz/h, for the isotope's tabulated quadrupole moment Q (Stone, IAEA, INDC(NDS)-0833, 2021). A site's number counts its element's sites in the structure's order.", "Spin–orbit coupling is left out, which can move the gradients at and beside Pb. In our tests it moved some heavy elements' by next to nothing, and Bi's in Bi₂Se₃ by over half.", "We haven't compared a gradient at Pb with measurement, so the known error doesn't cover it.", "The remaining notes are on the crystal's structure and ground state.", "Without spin–orbit coupling, the gap in r²SCAN of a compound of Pb, Bi or Po can be far wider than the real one, as it is in PbTe and Bi₂Te₃.", "With spin–orbit coupling a gap in r²SCAN is usually too narrow, so it needn't be nearer the real one than the gap without."], "structure": {"cell": {"a": 8.241, "b": 9.706, "c": 6.35, "beta": 129.83}, "sites": [["Li", "4b", 0, 0.2494, 0], ["Pb", "2a", 0.0315, 0, 0.5395], ["Ge", "2a", 0.4948, 0, 0.4884], ["Se", "2a", 0.1362, 0, 0.0839], ["Se", "2a", 0.5135, 0, 0.8754], ["Se", "4b", 0.1625, 0.3003, 0.5002]], "relaxed_in": "r²SCAN", "starting_structure": "a calculated one from the Open Quantum Materials Database"}, "values": {"sites": {"Li": {"Vzz_1e21_V_per_m2": 0.166, "asymmetry": 0.04, "Vzz_axis": "along a", "isotope": "7Li", "quadrupole_coupling_size_MHz": 0.161, "highest_NQR_line_MHz": 0.081}, "Pb": {"Vzz_1e21_V_per_m2": -4.53, "asymmetry": 0.69}, "Ge": {"Vzz_1e21_V_per_m2": 1.13, "asymmetry": 0.44, "isotope": "73Ge", "quadrupole_coupling_size_MHz": 5.37, "highest_NQR_line_MHz": 0.88}, "Se1": {"Vzz_1e21_V_per_m2": 29.3, "asymmetry": 0.62}, "Se2": {"Vzz_1e21_V_per_m2": 29.9, "asymmetry": 0.64}, "Se3": {"Vzz_1e21_V_per_m2": 32.0, "asymmetry": 0.41}}}, "ground_state": {"method": "r²SCAN", "program": "dft", "energy_above_hull_meV_per_atom": 0, "magnetic_order": "none"}, "notes_on_the_results": {"notes": ["Among the atoms of Li, Vzz lies along 2 different directions."]}, "run_times": {"this_property": ["r²SCAN single point with electric field gradients (8 atoms, 192 k-points): 33 s on 4 vCPUs (Intel Xeon)."]}}